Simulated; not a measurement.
{"formula": "LaNi6Sn6", "space_group": "Immm", "property": "plasma frequency and Fermi velocity", "method": {"name": "r²SCAN", "program": "The DFT code and BoltzTraP2 26.3.1", "known_error": "In our tests on 28 metals, its plasma frequencies missed the measured ones by 13% in the median and were mostly too high, most of all in the magnets Fe and FeSn, at 1.7 and 2.6 times the measured."}, "notes": ["BoltzTraP2 interpolated the bands from 2902 irreducible k-points. The sums over the Fermi surface are at 300 K, without spin–orbit coupling. The plasma frequency is Drude's, unscreened. All electrons are taken to have one mean free path λ, which isn't calculated. Correlations that make electrons heavier are left out."], "structure": {"cell": {"a": 5.465, "b": 8.673, "c": 9.385}, "sites": [["La", "2a", 0, 0, 0], ["Ni", "4h", 0, 0.2502, 0.5], ["Ni", "8k", 0.25, 0.25, 0.25], ["Sn", "4g", 0, 0.3401, 0], ["Sn", "4i", 0, 0, 0.339], ["Sn", "4j", 0.5, 0, 0.1734]], "relaxed_in": "r²SCAN", "starting_structure": "a calculated one from the Alexandria database"}, "values": {"plasma_frequency_eV": 2.95, "rms_fermi_velocity_1e5_m_per_s": 3.48, "resistivity_times_mean_free_path_1e-16_ohm_m2": 22.3, "lowest_plasma_frequency_eV": 2.49, "highest_plasma_frequency_eV": 3.61, "resistivity_times_mean_free_path_along_best_axis_1e-16_ohm_m2": 18.2, "resistivity_times_mean_free_path_along_worst_axis_1e-16_ohm_m2": 26.4}, "ground_state": {"method": "r²SCAN", "program": "dft", "energy_above_hull_meV_per_atom": 137, "magnetic_order": "none"}, "notes_on_the_results": {"notes": ["The plasma frequency is 3.61 eV along b, 2.63 along c and 2.49 along a, with a root mean square of 2.95. On their own k-mesh, these sums have 0.47 states per eV and atom at the Fermi level.", "The resistivity times λ is 18.2 × 10⁻¹⁶ Ω m² along b, 23.8 along c and 26.4 along a, with a harmonic mean of 22.3."]}, "run_times": {"this_property": ["r²SCAN single point with band energies, 12 runs (13 atoms, 256 k-points): from 12 s (bands at 71 k-points) to 73 s (bands at 320 k-points) on 16 vCPUs (Intel Xeon), summing to 8.6 min.", "BoltzTraP2, band interpolation and Boltzmann transport, 5 runs (13 atoms, 6 bands): from 3 s (71 irreducible k-points) to 61 s (2,902 irreducible k-points) on 4 vCPUs (AMD EPYC), summing to 80 s.", "Together these used 2.4 vCPU-hours."]}}